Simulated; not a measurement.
{"formula": "BP", "space_group": "F-43m", "property": "relaxed structure and ground state", "method": {"name": "revPBE+D3", "program": "dft", "in_general": "The crystal is relaxed with density functional theory in a plane-wave PAW code, using revPBE+D3, with spin. That is revPBE, a GGA functional, with the D3(BJ) correction for dispersion forces. DFT starts from a learned potential's guess (PET-MAD or PET-OMat) where that lies near the starting structure, and from the starting structure too where the guess goes far. A few collinear magnetic orders are tried wherever a moment survives, and the relaxation keeps the starting symmetry unless such an order lowers it. All this is at 0 K, for perfectly ordered crystals, without zero-point energy, spin–orbit coupling or a Hubbard U."}, "structure": {"cell": {"a": 4.485}, "sites": [["B", "4a", 0, 0, 0], ["P", "4c", 0.25, 0.25, 0.25]], "relaxed_in": "revPBE+D3", "starting_structure": "a measured one from the Crystallography Open Database", "before_relaxation": {"space_group": "F-43m", "cell": {"a": 4.55}, "sites": [["B", "4a", 0, 0, 0], ["P", "4c", 0.25, 0.25, 0.25]]}}, "values": {"volume_Å3_per_atom": 11.28, "density_g_per_cm3": 3.08, "formation_energy_eV_per_atom": -0.488, "band_gap_eV": 1.2, "least_direct_gap_eV": 3.46, "magnetic_order": "none"}, "measured": ["Measured at an unlisted temperature: a = 4.538 Å (Wyckoff, Crystal Structures, volume 1, 1963; COD 9008835). The relaxed volume is 3.5% smaller.", "The calculation began from the structure of COD 1541726 (Nature (London) 179, 1075, 1957)."], "notes_on_the_results": {"notes": ["Relaxed BP: space group F-43m, 2 atoms in the primitive cell, 11.28 Å³ per atom, 3.08 g/cm³", "Neighbours: B has 4 P at 1.94 Å. P has 4 B at 1.94 Å.", "Formation energy: −0.488 eV per atom, from α-rhombohedral B (space group R-3m) and black P (space group Cmce; measured enthalpies start from red P or else from white P, which lies higher).", "Magnetism: no moments survive from a start with parallel spins.", "Band gap (revPBE+D3): 1.20 eV, indirect, from Γ to a point near k = (0.83, 0, 0). The least direct gap is 3.46 eV, at Γ. Here k is in the reciprocal axes of the conventional cell."]}, "run_times": {"this_calculation": ["revPBE+D3 single point, 2 runs (2 atoms): 1 s (7×7×7 k-mesh, spin-polarised) and 1 s (12×12×12 k-mesh) on 4 vCPUs (Intel Xeon).", "revPBE+D3 relaxation (2 atoms, 7×7×7 k-mesh, 5 steps): 2 s on 4 vCPUs (Intel Xeon).", "revPBE+D3 single point with band energies, 2 runs (2 atoms, 7×7×7 k-mesh): 1 s (bands at 97 k-points) and 1 s (bands at 13 k-points) on 4 vCPUs (Intel Xeon).", "s-dftd3, D3 dispersion energies at several volumes (2 atoms): 1 s on 4 vCPUs (AMD EPYC).", "Together these used 28 vCPU-seconds."]}}